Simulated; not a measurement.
{"formula": "SmCuSb2", "space_group": "P4/nmm", "property": "phonon-limited electrical resistivity", "method": {"name": "Harmonic phonons and their coupling to the electrons by linear response in r²SCAN, without spin–orbit coupling, and then the Boltzmann equation, whose result our own script scales to the converged plasma energy", "program": "our DFT code", "known_error": "In our tests it gave 0.35 to 1.6 times the measured resistivities of 37 compounds, and typically 0.85 times, but no crystal in those tests has 4f moments."}, "notes": ["The mesh of phonons stands for a supercell 12 Å wide. The electrons' smearing of 0.4 eV, with which the phonons were calculated, can hide a weak charge-density wave. For the sums over the Fermi surface, the phonons and their coupling were interpolated onto a much denser mesh.", "The resistivity that is given without an axis is the inverse of the conductivity's mean over directions, the mean free path is a mean too, and the plasma energy a root mean square.", "The 4f moments of Sm, which would scatter the carriers too, are left out.", "In our tests on 20 superconductors, λ in r²SCAN was typically 1.5 times the value inferred from experiment.", "The remaining notes are on the crystal's structure and ground state.", "Sm is calculated as trivalent, with its 4f electrons held in the core, so their moment and levels are left out. Its PAW file is pslibrary's, regenerated with an added f projector that was set by agreement with VASP.", "The ground state's values with spin–orbit coupling are our DFT code's without it, plus the changes that VASP finds in r²SCAN, since our DFT code can't add it with our PAW files that hold 4f electrons in the core."], "caution": "Some of these results are doubtful; see the notes after them.", "values": {"resistivity_300K_microohm_cm": 21, "resistivity_by_axis_300K_microohm_cm": {"a": 15, "c": 130}, "resistivity_rise_300K_percent_per_K": 0.35, "resistivity_77K_microohm_cm": 4.2, "resistivity_of_8nm_wire_along_best_of_three_axes_300K_microohm_cm": 36, "current_weighted_mean_free_path_300K_nm": 9.5, "drude_lifetime_300K_fs": 8.9, "electronic_thermal_conductivity_by_wiedemann_franz_300K_W_per_m_K": 34, "plasma_energy_eV": 5.1, "plasma_energy_by_axis_eV": {"a": 6.0, "c": 2.0}, "root_mean_square_fermi_speed_1e6_m_per_s": 0.86, "states_of_both_spins_at_fermi_level_per_eV_per_atom": 0.31, "electron_phonon_coupling_lambda": 0.4, "transport_electron_phonon_coupling": 0.48, "phonon_energy_below_which_half_of_the_transport_coupling_lies_meV": 13, "phonon_energy_below_which_half_of_the_resistivity_at_77K_lies_meV": 12}, "structure": {"origin_choice": 2, "cell": {"a": 4.29, "c": 10.218}, "sites": [["Sm", "2c", 0.25, 0.25, 0.2519], ["Cu", "2a", 0.75, 0.25, 0], ["Sb", "2b", 0.75, 0.25, 0.5], ["Sb", "2c", 0.25, 0.25, 0.8472]], "relaxed_in": "r²SCAN", "starting_structure": "a calculated one from the Materials Project"}, "ground_state": {"method": "r²SCAN", "program": "our DFT code", "energy_above_hull_meV_per_atom": 0, "magnetic_order_without_4f_moments": "none"}, "notes_on_the_results": {"notes": ["In μΩ cm, the resistivity is 1207 times the transport coupling, λ_tr, over the square of the plasma energy in eV, times 0.98 for how fully 300 K excites the phonons, and times 0.97 for the rest: the current favours the states that scatter least, and the bands change within kT of the Fermi level. The rise with temperature and the value at 77 K are by Ziman's formula, which at 77 K lay 10 to 80% above the full Boltzmann equation in our tests.", "The wire is a square one along a, the best of three directions at right angles, whose walls scatter every electron diffusely. Wires in other directions may differ: in our two tests on cubic metals, they gave up to 7% more in NiAl, and about twice as much in ReO₃.", "The mean free path isn't scaled to the converged plasma energy, and its convergence with the mesh for the Fermi surface wasn't checked. With an eighth of the points on the mesh for the Fermi surface, the resistivity comes out within 1%, and the wire's differs by under 1%. The full mesh's density of states is within 3% of the converged one. The phonons' own mesh wasn't refined. At q = (0, 0, 0.5), q = (0.5, 0, 0.5) and q = (0.5, 0.5, 0.5) in the reciprocal axes of the cell that is given, where a distortion would double the primitive cell, the phonons are merely interpolated, so an instability there could be missed.", "The remaining notes are on the crystal's structure and ground state.", "Learned potentials relaxed some other structures of this formula and put them higher, and DFT didn't calculate them, so one may still be lower."]}, "run_times": {"this_property": ["Our DFT code, r²SCAN single point, 2 runs (8 atoms): 5 s (64 k-points) and 16 s (486 k-points) on 4 vCPUs (Intel Xeon).", "Our DFT code, r²SCAN relaxation (8 atoms, 196 k-points, 4 steps): 14 s on 4 vCPUs (Intel Xeon).", "Our DFT code, r²SCAN relaxation (8 atoms, 486 k-points, 4 steps): 14 s on 16 vCPUs (Intel Xeon).", "Our DFT code, r²SCAN DFPT electron–phonon coupling with its ground state, Boltzmann resistivity and Eliashberg equations (8 atoms, 216 k-points, 8-point q-mesh, 4,096-point fine k- and q-mesh): 24 min on 60 vCPUs (Intel Xeon).", "Together these used 25 vCPU-hours."]}}